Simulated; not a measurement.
{"formula": "Y6AgS4", "space_group": "Cmcm", "property": "electric field gradients and quadrupole couplings", "method": {"name": "r²SCAN", "program": "dft", "known_error": "In our tests on 74 crystals, 83 quadrupole couplings of various elements lay typically 10% from the measured ones, and within 25% four times in five, though small ones can be far off."}, "notes": ["The gradients are for atoms at rest. Vzz is the tensor's principal value of largest size. A coupling is the size of eQVzz/h, for the isotope's tabulated quadrupole moment Q (Stone, IAEA, INDC(NDS)-0833, 2021). A site's number counts its element's sites in the structure's order."], "caution": "Some of these results are doubtful; see the notes after them.", "structure": {"cell": {"a": 3.915, "b": 12.893, "c": 20.224}, "sites": [["Ag", "4c", 0, 0.1607, 0.25], ["Y", "4a", 0, 0, 0], ["Y", "4c", 0, 0.8365, 0.25], ["Y", "8f", 0, 0.2732, 0.086], ["Y", "8f", 0, 0.4532, 0.6616], ["S", "8f", 0, 0.0898, 0.622], ["S", "8f", 0, 0.3612, 0.5389]], "relaxed_in": "r²SCAN", "starting_structure": "a calculated one from the Alexandria database"}, "values": {"sites": {"Ag": {"Vzz_1e21_V_per_m2": -7.71, "asymmetry": 0.42}, "Y1": {"Vzz_1e21_V_per_m2": -2.3, "asymmetry": 0.07}, "Y2": {"Vzz_1e21_V_per_m2": 1.5, "asymmetry": 0.24}, "Y3": {"Vzz_1e21_V_per_m2": -0.59, "asymmetry": 0.5}, "Y4": {"Vzz_1e21_V_per_m2": -2.43, "asymmetry": 0.26}, "S1": {"Vzz_1e21_V_per_m2": -0.58, "asymmetry": 0.4, "Vzz_axis": "at 40° to its shortest bond (to Y)", "isotope": "33S", "quadrupole_coupling_size_MHz": 0.975, "highest_NQR_line_MHz": 0.501}, "S2": {"Vzz_1e21_V_per_m2": -0.19, "asymmetry": 0.86, "Vzz_axis": "towards a neighbouring Y", "isotope": "33S", "quadrupole_coupling_size_MHz": 0.317, "highest_NQR_line_MHz": 0.177}}}, "ground_state": {"method": "r²SCAN", "program": "dft", "energy_above_hull_meV_per_atom": 0, "magnetic_order": "none"}, "notes_on_the_results": {"notes": ["At S2, a coarser mesh of k-points changes the gradient by 8%.", "By Löwdin's projections, S1's p orbital along the axis of Vzz holds 1.57 electrons, and the two across it 1.57 each on average; S2's p orbital along the axis of Vzz holds 1.58 electrons, and the two across it 1.58 each on average. These counts move charge from anions to cations, so they compare only between sites with like neighbours, and to about 0.03 electron. In our tests an imbalance of under 0.2 electron followed the gradient poorly.", "At Ag, Y1, Y2, Y3 and Y4, a coarser mesh of k-points may change the gradient by up to a quarter, or by 0.04 × 10²¹ V/m² where it is small.", "Where the asymmetry is near 1, Vzz's sign and axis say little."]}, "run_times": {"this_property": ["r²SCAN single point with electric field gradients, 2 runs (22 atoms): 19 s (216 k-points) and 36 s (480 k-points) on 16 vCPUs (AMD EPYC).", "r²SCAN single point (22 atoms, 216 k-points): 34 s on 16 vCPUs (AMD EPYC).", "Together these used 24 vCPU-minutes."]}}